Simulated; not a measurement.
{"series": "As_Se in monolayer WSe₂", "what_changes": "the biaxial strain", "about": "These values are gathered from the members' own records, and the series may have further members that aren't given here. A pair of members is compared in the methods that have both. The methods disagree on it if two put it in opposite orders, each by more than any stated margin, and it's otherwise too close to tell if one is within that margin. Signs are counted likewise. A percentage is null where the mean size is within the margin. Agreement between methods doesn't show that they're right.", "quantities": [{"quantity": "the neutral defect's formation energy, with every element from its own phase, in eV", "methods_and_checks": ["Plane-wave DFT, of single defects or pairs in free-standing monolayers, in cells of 72 to 252 sites at Γ, with no spin–orbit coupling. Each charge's lowest shape and spin was searched for, and charged cells are corrected to a lone defect. HSE06, r²SCAN+rVV10 and rev-vdW-DF2 are relaxed on their own lattices. The screened hybrid, whose exact exchange follows the sheet's screening, is a single point on HSE06's structure. X_Y is X on a site of Y, v a vacancy, ad an adatom and i an interstitial. The levels missed their lab check, by about 15% of the gap against 12 that were measured on substrates, and ordered those no better than chance. HSE06's type of doping was right in 24 of 26 cases. No formation energy was checked against a measurement."], "members": [{"member": "-2%", "HSE06": 1.82, "r²SCAN+rVV10": 1.73, "rev-vdW-DF2": 1.6}, {"member": "0%", "note": "The defect overlaps its images, so this value depends on the cell's size. In r²SCAN+rVV10 it moves by +0.13 eV from Γ to the zone's boundary. In r²SCAN+rVV10 and rev-vdW-DF2 a carrier spreads over the cell, unlike in HSE06.", "HSE06": 1.84, "r²SCAN+rVV10": 1.74, "rev-vdW-DF2": 1.62}, {"member": "+2%", "note": "In r²SCAN+rVV10 and rev-vdW-DF2 a carrier spreads over the cell, unlike in HSE06.", "HSE06": 1.85, "r²SCAN+rVV10": 1.76, "rev-vdW-DF2": 1.64}, {"member": "+4%", "HSE06": 1.73, "r²SCAN+rVV10": 1.62, "rev-vdW-DF2": 1.57}], "agreement": {"margin": 0.1, "all methods": {"on_each_member's_sign": {"agree": 4, "disagree": 0}, "on_each_pair's_order": {"agree": 0, "disagree": 0, "too_close_to_tell": 6}}, "r²SCAN+rVV10 against HSE06": {"on_each_member's_sign": {"agree": 4, "disagree": 0}, "on_each_pair's_order": {"agree": 2, "disagree": 0, "too_close_to_tell": 4}, "mean_difference": -0.0975, "mean_absolute_difference_as_percent_of_the_mean_size": 5.4, "mean_absolute_difference_in_changes_between_members_as_percent_of_their_mean_size": null}, "rev-vdW-DF2 against HSE06": {"on_each_member's_sign": {"agree": 4, "disagree": 0}, "on_each_pair's_order": {"agree": 0, "disagree": 0, "too_close_to_tell": 6}, "mean_difference": -0.203, "mean_absolute_difference_as_percent_of_the_mean_size": 11.2, "mean_absolute_difference_in_changes_between_members_as_percent_of_their_mean_size": null}}}, {"quantity": "the (+1/0) level, in eV above the middle of each method's own gap", "methods_and_checks": ["Plane-wave DFT, of single defects or pairs in free-standing monolayers, in cells of 72 to 252 sites at Γ, with no spin–orbit coupling. Each charge's lowest shape and spin was searched for, and charged cells are corrected to a lone defect. HSE06, r²SCAN+rVV10 and rev-vdW-DF2 are relaxed on their own lattices. The screened hybrid, whose exact exchange follows the sheet's screening, is a single point on HSE06's structure. X_Y is X on a site of Y, v a vacancy, ad an adatom and i an interstitial. The levels missed their lab check, by about 15% of the gap against 12 that were measured on substrates, and ordered those no better than chance. HSE06's type of doping was right in 24 of 26 cases. No formation energy was checked against a measurement."], "members": [{"member": "-2%", "note": "HSE06's gap is 2.15 eV. The defect overlaps its images, so this value depends on the cell's size.", "HSE06": -1.28, "screened hybrid": -1.24}, {"member": "0%", "note": "HSE06's gap is 2.08 eV. The defect overlaps its images, so this value depends on the cell's size.", "HSE06": -1.25}, {"member": "+2%", "note": "No such level was found in or near the gap."}, {"member": "+4%", "note": "HSE06's gap is 1.49 eV. The defect overlaps its images, so this value depends on the cell's size.", "HSE06": -1.0, "screened hybrid": -0.94}], "agreement": {"margin": 0.1, "screened hybrid against HSE06": {"on_each_member's_sign": {"agree": 2, "disagree": 0}, "on_each_pair's_order": {"agree": 1, "disagree": 0}, "mean_difference": 0.05, "mean_absolute_difference_as_percent_of_the_mean_size": 4.4, "mean_absolute_difference_in_changes_between_members_as_percent_of_their_mean_size": 7.1}}}, {"quantity": "the (0/-1) level, in eV above the middle of each method's own gap", "methods_and_checks": ["Plane-wave DFT, of single defects or pairs in free-standing monolayers, in cells of 72 to 252 sites at Γ, with no spin–orbit coupling. Each charge's lowest shape and spin was searched for, and charged cells are corrected to a lone defect. HSE06, r²SCAN+rVV10 and rev-vdW-DF2 are relaxed on their own lattices. The screened hybrid, whose exact exchange follows the sheet's screening, is a single point on HSE06's structure. X_Y is X on a site of Y, v a vacancy, ad an adatom and i an interstitial. The levels missed their lab check, by about 15% of the gap against 12 that were measured on substrates, and ordered those no better than chance. HSE06's type of doping was right in 24 of 26 cases. No formation energy was checked against a measurement."], "members": [{"member": "-2%", "note": "HSE06's gap is 2.15 eV. In r²SCAN+rVV10 with spin–orbit coupling a carrier spreads over the cell, unlike in HSE06.", "HSE06": -0.52, "screened hybrid": -0.49, "r²SCAN+rVV10": -0.42, "rev-vdW-DF2": -0.32}, {"member": "0%", "note": "HSE06's gap is 2.08 eV. The defect overlaps its images, so this value depends on the cell's size. In r²SCAN+rVV10 it moves by -0.13 eV from Γ to the zone's boundary. In r²SCAN+rVV10, rev-vdW-DF2 and r²SCAN+rVV10 with spin–orbit coupling a carrier spreads over the cell, unlike in HSE06.", "HSE06": -0.52, "screened hybrid": -0.47, "r²SCAN+rVV10": -0.4, "rev-vdW-DF2": -0.36}, {"member": "+2%", "note": "HSE06's gap is 1.79 eV. In r²SCAN+rVV10, rev-vdW-DF2 and r²SCAN+rVV10 with spin–orbit coupling a carrier spreads over the cell, unlike in HSE06.", "HSE06": -0.39, "screened hybrid": -0.35, "r²SCAN+rVV10": -0.28, "rev-vdW-DF2": -0.26}, {"member": "+4%", "note": "HSE06's gap is 1.49 eV. In r²SCAN+rVV10 with spin–orbit coupling a carrier spreads over the cell, unlike in HSE06.", "HSE06": -0.19, "screened hybrid": -0.16, "r²SCAN+rVV10": -0.11, "rev-vdW-DF2": -0.11}], "agreement": {"margin": 0.1, "all methods": {"on_each_member's_sign": {"agree": 4, "disagree": 0}, "on_each_pair's_order": {"agree": 3, "disagree": 0, "too_close_to_tell": 3}}, "screened hybrid against HSE06": {"on_each_member's_sign": {"agree": 4, "disagree": 0}, "on_each_pair's_order": {"agree": 5, "disagree": 0, "too_close_to_tell": 1}, "mean_difference": 0.0375, "mean_absolute_difference_as_percent_of_the_mean_size": 9.3, "mean_absolute_difference_in_changes_between_members_as_percent_of_their_mean_size": 6.3}, "r²SCAN+rVV10 against HSE06": {"on_each_member's_sign": {"agree": 4, "disagree": 0}, "on_each_pair's_order": {"agree": 5, "disagree": 0, "too_close_to_tell": 1}, "mean_difference": 0.103, "mean_absolute_difference_as_percent_of_the_mean_size": 25.3, "mean_absolute_difference_in_changes_between_members_as_percent_of_their_mean_size": 11.6}, "rev-vdW-DF2 against HSE06": {"on_each_member's_sign": {"agree": 4, "disagree": 0}, "on_each_pair's_order": {"agree": 3, "disagree": 0, "too_close_to_tell": 3}, "mean_difference": 0.143, "mean_absolute_difference_as_percent_of_the_mean_size": 35.2, "mean_absolute_difference_in_changes_between_members_as_percent_of_their_mean_size": 34.8}}}]}